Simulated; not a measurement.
{"formula": "Li2Mo2O5(SeO3)2", "space_group": "Pmn2_1", "property": "a calculation that gave no result", "of": "relaxed structure and ground state", "method": {"name": "BEEF-vdW", "program": "VASP 6.6.1", "in_general": "The crystal is relaxed with density functional theory in VASP, a plane-wave PAW code, using BEEF-vdW, a nonlocal van der Waals functional that was trained on molecules, solids and surfaces, with spin. DFT starts from a learned potential's guess (PET-MAD or PET-OMat) where that lies near the starting structure, and from the starting structure too where the guess goes far. A few collinear magnetic orders are tried wherever a moment survives, and the relaxation keeps the starting symmetry unless such an order lowers it. All this is at 0 K, for perfectly ordered crystals, without zero-point energy, spin–orbit coupling or a Hubbard U. VASP gives the energies, forces and stresses, and our own optimiser moves the atoms and the cell, with the stress corrected for the finite cutoff."}, "notes": ["Its times may leave out other runs that it had begun."], "structure": {"relaxed_in": null, "starting_structure": "a measured one from the Crystallography Open Database", "before_relaxation": {"space_group": "Pmn2_1", "cell": {"a": 8.269, "b": 16.655, "c": 19.232}, "sites": [["Li", "2a", 0, 0.0016, 0], ["Li", "2a", 0, 0.0117, 0.4862], ["Li", "2a", 0, 0.4912, 0.2506], ["Li", "2a", 0, 0.4953, 0.7346], ["Li", "4b", 0.216, 0.3392, 0.4954], ["Li", "4b", 0.223, 0.1666, 0.2443], ["Li", "4b", 0.234, 0.6741, 0.4864], ["Li", "4b", 0.235, 0.838, 0.2448], ["Mo", "4b", 0.2011, 0.8625, 0.5733], ["Mo", "4b", 0.2022, 0.8428, 0.0637], ["Mo", "4b", 0.2037, 0.0024, 0.8477], ["Mo", "4b", 0.2042, 0.6478, 0.8172], ["Mo", "4b", 0.2061, 0.4896, 0.0961], ["Mo", "4b", 0.2066, 0.3508, 0.8149], ["Se", "2a", 0, 0.0107, 0.2245], ["Se", "2a", 0, 0.1726, 0.8814], ["Se", "2a", 0, 0.2366, 0.3904], ["Se", "2a", 0, 0.2642, 0.6385], ["Se", "2a", 0, 0.2661, 0.1167], ["Se", "2a", 0, 0.4655, 0.9284], ["Se", "2a", 0, 0.5183, 0.4701], ["Se", "2a", 0, 0.6584, 0.1257], ["Se", "2a", 0, 0.7058, 0.6767], ["Se", "2a", 0, 0.7807, 0.3693], ["Se", "2a", 0, 0.7983, 0.9206], ["Se", "2a", 0, 0.9834, 0.6806], ["O", "2a", 0, 0.0039, 0.7673], ["O", "2a", 0, 0.0078, 0.8986], ["O", "2a", 0, 0.1024, 0.2551], ["O", "2a", 0, 0.1826, 0.6853], ["O", "2a", 0, 0.2693, 0.8493], ["O", "2a", 0, 0.274, 0.0322], ["O", "2a", 0, 0.3126, 0.4442], ["O", "2a", 0, 0.4021, 0.7925], ["O", "2a", 0, 0.4801, 0.0161], ["O", "2a", 0, 0.4916, 0.1455], ["O", "2a", 0, 0.5989, 0.7867], ["O", "2a", 0, 0.613, 0.4939], ["O", "2a", 0, 0.7242, 0.8604], ["O", "2a", 0, 0.7544, 0.0942], ["O", "2a", 0, 0.7878, 0.6239], ["O", "2a", 0, 0.8003, 0.2857], ["O", "2a", 0, 0.8915, 0.0326], ["O", "2a", 0, 0.9177, 0.5523], ["O", "4b", 0.1546, 0.1971, 0.1355], ["O", "4b", 0.1548, 0.2505, 0.578], ["O", "4b", 0.1555, 0.2572, 0.3317], ["O", "4b", 0.1561, 0.7279, 0.7305], ["O", "4b", 0.1567, 0.4736, 0.5182], ["O", "4b", 0.1572, 0.616, 0.0809], ["O", "4b", 0.157, 0.9625, 0.2691], ["O", "4b", 0.159, 0.4019, 0.92], ["O", "4b", 0.1586, 0.7119, 0.3798], ["O", "4b", 0.1604, 0.1331, 0.8372], ["O", "4b", 0.1613, 0.92, 0.6756], ["O", "4b", 0.162, 0.7701, 0.9706], ["O", "4b", 0.1678, 0.9822, 0.4151], ["O", "4b", 0.1704, 0.0925, 0.5247], ["O", "4b", 0.1696, 0.4099, 0.2693], ["O", "4b", 0.1714, 0.065, 0.0435], ["O", "4b", 0.1712, 0.5716, 0.2944], ["O", "4b", 0.172, 0.4907, 0.6656], ["O", "4b", 0.1996, 0.873, 0.1486], ["O", "4b", 0.2009, 0.7931, 0.5076], ["O", "4b", 0.217, 0.902, 0.8334], ["O", "4b", 0.2223, 0.6094, 0.8992], ["O", "4b", 0.2358, 0.2891, 0.7452], ["O", "4b", 0.2369, 0.3889, 0.0828]]}}, "notes_on_the_results": {"notes": ["It was stopped before it finished."]}, "run_times": {"this_calculation": ["The learned potential PET-MAD, first guess at the structure, which DFT may not use (204 atoms): 54 s on 4 vCPUs (Intel Xeon).", "VASP, BEEF-vdW single point (204 atoms, 4 k-points, spin-polarised, light settings): 2.1 h on 32 vCPUs (AMD EPYC).", "The learned potential PET-OMat, finite-difference Hessian to precondition DFT's relaxation (204 atoms): 3.2 min on 4 vCPUs (AMD EPYC).", "VASP, BEEF-vdW relaxation (204 atoms, 4 k-points, 6 steps): 8.2 h on 32 vCPUs (AMD EPYC).", "VASP, BEEF-vdW single point, unfinished (204 atoms, 8 k-points): 10 h on 32 vCPUs (AMD EPYC).", "Together these used 653 vCPU-hours."]}}